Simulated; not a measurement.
{"formula": "Ba5P4", "space_group": "Cmce", "property": "band gap", "method": {"name": "HSE06, without phonons or spin–orbit coupling, but for the values that name the coupling", "program": "dft", "known_error": "In our tests on 150 semiconductors to which it gave 1 to 4 eV, HSE06 missed the measured gap by 0.3 eV on average, and was up to about 1 eV too narrow in ionic ones."}, "notes": ["HSE06's band edges were sought on its k-mesh, at points where the ground state's bands lie at or near their edges, and where its own levels pointed to a narrower gap. So a place that symmetry doesn't fix is usually taken from those bands, and is only rough.", "Coordinates of k are in the reciprocal axes of the conventional cell."], "structure": {"cell": {"a": 16.523, "b": 8.345, "c": 8.428}, "sites": [["Ba", "4a", 0, 0, 0], ["Ba", "16g", 0.1472, 0.1687, 0.3358], ["P", "8d", 0.1976, 0, 0], ["P", "8f", 0, 0.0976, 0.5962]], "relaxed_in": "r²SCAN+rVV10", "starting_structure": "a calculated one from the Materials Project"}, "values": {"band_gap_eV": 1.53, "gap_type": "indirect", "valence_top_at": "Γ", "conduction_bottom_at": "near k = (1, 0.33, 0)", "least_direct_gap_eV": 1.75, "least_direct_gap_at": "zone-boundary point k = (1, 0, 0)", "band_gap_with_spin_orbit_eV": 1.52}, "ground_state": {"method": "r²SCAN+rVV10", "program": "dft", "energy_above_hull_meV_per_atom": 0, "band_gap_eV": 1.12, "magnetic_order": "none"}, "notes_on_the_results": {"notes": ["The gap with spin–orbit coupling is HSE06's, less the 0.01 eV that the coupling takes from the gap in r²SCAN on this structure."]}, "run_times": {"this_property": ["HSE06 single point with band energies (18 atoms, 36 k-points, bands at 5 k-points): 4.1 min on 32 vCPUs (AMD EPYC).", "r²SCAN single point (18 atoms, 3×3×3 k-mesh): 6 s on 4 vCPUs (AMD EPYC).", "r²SCAN single point (18 atoms, 90 k-points): 11 s on 16 vCPUs (Intel Xeon).", "r²SCAN single point with band energies, 2 runs (18 atoms, 3×3×3 k-mesh): 9 s (bands at 37 k-points) and 15 s (bands at 47 k-points) on 16 vCPUs (AMD EPYC).", "r²SCAN single point with band energies (18 atoms, 3×3×3 k-mesh, bands at 15 k-points): 13 s on 4 vCPUs (AMD EPYC).", "r²SCAN+SOC single point with band energies (18 atoms, 3×3×3 k-mesh, with a search for the band edges): 10 min on 16 vCPUs (AMD EPYC).", "Together these used 5.2 vCPU-hours.", "Of these, the runs added for a study of the band edges with spin–orbit coupling used 3.0 vCPU-hours."]}}